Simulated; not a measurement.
{"formula": "CoCO3", "space_group": "R-3c", "property": "relaxed structure and ground state", "method": {"name": "r²SCAN+D4", "program": "dft", "in_general": "The crystal is relaxed with density functional theory in a plane-wave PAW code, using r²SCAN+D4, with spin. That is r²SCAN, a meta-GGA functional, with the D4 correction for dispersion forces. DFT starts from a learned potential's guess (PET-MAD or PET-OMat) where that lies near the starting structure, and from the starting structure too where the guess goes far. A few collinear magnetic orders are tried wherever a moment survives, and the relaxation keeps the starting symmetry unless such an order lowers it. All this is at 0 K, for perfectly ordered crystals, without zero-point energy, spin–orbit coupling or a Hubbard U. D4 adds an attraction between pairs of atoms, whose strength goes by their elements, their numbers of neighbours and their estimated charges, and a term for triples. For many elements the pairs' strength can change abruptly with the number of neighbours, which put steps of up to 40 meV per atom in the energies of their measured crystals as we scaled the cells. Such steps turned up with Be, Na, Mg, K, Ca, Cr, Mn, Fe, Co, Ni, Rb, Sr, Tc, Ru, Pd, In, Sn, Cs, Ba, Eu, Re, Os, Tl and Pb, though seldom with some of them. Smaller ones, of up to about 7 meV per atom, also turned up with some of the other elements, most often Mo and W."}, "notes": ["The dispersion term of r²SCAN+D4 can change abruptly with an atom's number of neighbours. As we scaled measured crystals' cells, this put steps of up to 9 meV per atom in the energies of some with Co. We didn't check this crystal or its elements' references for such a step. One could make its cell and energy wrong."], "values": {"volume_Å3_per_atom": 9.18, "density_g_per_cm3": 4.3, "formation_energy_eV_per_atom": -1.411, "band_gap_eV": 1.53, "least_direct_gap_eV": 1.74, "magnetic_order": "antiferromagnetic", "net_spin_moment_μB_per_formula_unit": 0.0, "largest_atomic_spin_moment_μB": 2.58}, "structure": {"cell": {"a": 4.647, "c": 14.727}, "sites": [["Co", "6b", 0, 0, 0], ["C", "6a", 0, 0, 0.25], ["O", "18e", 0.2765, 0, 0.25]], "relaxed_in": "r²SCAN+D4", "starting_structure": "a measured one from the Crystallography Open Database", "before_relaxation": {"space_group": "R-3c", "cell": {"a": 4.662, "c": 14.963}, "sites": [["Co", "6b", 0, 0, 0], ["C", "6a", 0, 0, 0.25], ["O", "18e", 0.2766, 0, 0.25]]}}, "measured": ["Measured at an unlisted temperature: a = 4.662 Å and c = 14.963 Å (Pertlik, Acta Crystallographica C, 1986; COD 9007713). The relaxed volume is 2.2% smaller. In the measured cell, the relaxed fractional coordinates put every atom within 0.01 Å of its measured place."], "notes_on_the_results": {"notes": ["Relaxed CoCO₃: space group R-3c, 10 atoms in the primitive cell, 9.18 Å³ per atom, 4.30 g/cm³", "Neighbours: Co has 6 O at 2.09 Å [CoO₆ octahedron]. C has 3 O at 1.28 Å. O has 1 C at 1.28 Å and 2 Co at 2.09 Å. The shortest Co–Co distance is 3.64 Å.", "Formation energy: −1.411 eV per atom, from ferromagnetic fcc Co (space group Fm-3m; r²SCAN+D4 puts this form 26 meV per atom lower than hcp Co), graphite (space group P6_3/mmc) and O₂ molecules.", "Magnetism: antiferromagnetic, with no net moment. Spins are opposed in all of the Co–Co pairs at 3.64 Å and in none at 4.65 Å. The spins form alternating (001) layers, 2.5 Å apart. The moments within atomic spheres, whose radii are about 0.4 of each atom's shortest bond and so grow with it, are Co ±2.58 μB.", "This is the lowest state found from seven collinear starts. On the structure relaxed from parallel spins, rougher runs with fewer k-points give the states these energies in meV per Co, by the share of Co–Co pairs that are opposed: this order (all at 3.64 Å and none at 4.65 Å), −10.5; 2/3 at 3.64 Å and 2/3 at 4.65 Å, −5.9; half at 3.64 Å and 2/3 at 4.65 Å, −5.7; 1/3 at 3.64 Å and 2/3 at 4.65 Å, −5.6; parallel, 0. With the full k-points, and relaxed only where that promised a gain, this state lies 10.4 meV per Co below parallel spins. Relaxing this order promised next to no gain, so its structure is the one to which the parallel start relaxed. The list leaves out further states, from −5.2 up.", "Band gap (r²SCAN+D4): 1.53 eV, indirect, from the zone-boundary point k = (0, 0.5, 1) to the zone-boundary point k = (0, 0, 1.5). The least direct gap is 1.74 eV, at the zone-boundary point k = (0, 0.5, 1). Here k is in the reciprocal axes of the conventional cell."]}, "run_times": {"this_calculation": ["r²SCAN+D4 single point, 12 runs: from 3 s (10 atoms, 108 k-points, light settings) to 54 s (10 atoms, 448 k-points, spin-polarised) on 4 vCPUs, summing to 3.1 min.", "r²SCAN+D4 relaxation (10 atoms, 108 k-points, spin-polarised, 5 steps): 30 s on 4 vCPUs (AMD EPYC).", "r²SCAN+D4 single point with band energies, 3 runs (10 atoms, 448 k-points, spin-polarised): from 6 s (bands at 90 k-points) to 9 s (bands at 139 k-points) on 16 vCPUs (AMD EPYC), summing to 23 s.", "Together these used 21 vCPU-minutes."]}}